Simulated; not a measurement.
{"formula": "Rb2NaFeF6", "space_group": "Fm-3m", "property": "band gap and magnetic moments under pressure", "method": {"name": "r²SCAN+U (U = 2.5 eV on Fe), from cells of slightly less and more volume with the shape and atoms relaxed, at 0 K", "program": "dft", "known_error": "In our tests of r²SCAN on nine mostly stiff crystals without moments, the gap's dE/d ln V was on average 1.0 eV from the measured one and its dE/dP 7 meV per GPa, though a soft crystal's error per GPa can be many times that, and those tests say nothing of a magnet's slopes."}, "notes": ["The remaining notes are on the crystal's structure and ground state.", "In our tests on five chlorides and bromides, the gap in r²SCAN with a U was up to 1.5 eV too narrow. We have tested no fluoride, whose gap may be several eV too narrow.", "r²SCAN+U can choose the wrong magnetic order, or give one to a crystal that really has none."], "caution": "Some of these results are doubtful; see the notes after them.", "structure": {"cell": {"a": 8.444}, "sites": [["Rb", "8c", 0.25, 0.25, 0.25], ["Na", "4a", 0, 0, 0], ["Fe", "4b", 0.5, 0.5, 0.5], ["F", "24e", 0.2694, 0, 0]], "relaxed_in": "r²SCAN+U (U = 2.5 eV on Fe)", "starting_structure": "a measured one from the Crystallography Open Database"}, "values": {"gap_slope_with_pressure_meV_per_GPa": -5.0, "gap_slope_with_log_volume_eV": 0.24, "least_direct_gap_slope_with_log_volume_eV": 0.24, "log_moment_slope_with_log_volume": 0.0, "hydrostatic_bulk_modulus_GPa": 47.8}, "ground_state": {"method": "r²SCAN+U", "program": "dft", "energy_above_hull_meV_per_atom": 0, "band_gap_eV": 3.96, "magnetic_order": "antiferromagnetic"}, "notes_on_the_results": {"notes": ["With 2% less and more volume (steps of 0.02 in ln V), and the shape and atoms relaxed, in the same magnetic order, the pressure changes by +1.01 and −0.90 GPa, which is a bulk modulus of 47.8 GPa.", "The r²SCAN+U gap changes by −5 meV when squeezed and by +5 meV when stretched, so dE/d ln V is 0.24 eV and dE/dP is −5.0 meV per GPa.", "The gap stays direct, so the least direct gap has nearly the same slope.", "The integral of the spin density's size, which is 0.51 μB per atom, changes by −0.01% when squeezed and by 0.00% when stretched, so d ln m/d ln V is 0.00.", "A slope of under 1 eV in the volume is within the method's error, so even its sign is unsure."]}, "run_times": {"this_property": ["r²SCAN+U relaxation in a fixed cell, 5 runs (20 atoms, 150 k-points, spin-polarised): from 13 s (1 step) to 18 s (3 steps) on 16 vCPUs (AMD EPYC), summing to 78 s.", "r²SCAN+U single point with band energies, 3 runs (20 atoms, 150 k-points, bands at 16 k-points, spin-polarised): 10 to 11 s each on 16 vCPUs (AMD EPYC), summing to 32 s.", "Together these used 29 vCPU-minutes."]}}